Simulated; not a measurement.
{"formula": "YCu2", "space_group": "Imma", "property": "relaxed structure and ground state", "method": {"name": "BEEF-vdW", "program": "VASP 6.6.1", "in_general": "The crystal is relaxed with density functional theory in VASP, a plane-wave PAW code, using BEEF-vdW, a nonlocal van der Waals functional that was trained on molecules, solids and surfaces, with spin. DFT starts from a learned potential's guess (PET-MAD or PET-OMat) where that lies near the starting structure, and from the starting structure too where the guess goes far. A few collinear magnetic orders are tried wherever a moment survives, and the relaxation keeps the starting symmetry unless such an order lowers it. All this is at 0 K, for perfectly ordered crystals, without zero-point energy, spin–orbit coupling or a Hubbard U. VASP gives the energies, forces and stresses, and our own optimiser moves the atoms and the cell, with the stress corrected for the finite cutoff."}, "structure": {"cell": {"a": 4.344, "b": 6.88, "c": 7.413}, "sites": [["Y", "4e", 0, 0.25, 0.0406], ["Cu", "8h", 0, 0.0471, 0.6652]], "relaxed_in": "BEEF-vdW", "starting_structure": "a measured one from the Crystallography Open Database", "before_relaxation": {"space_group": "Imma", "cell": {"a": 4.308, "b": 6.891, "c": 7.303}, "sites": [["Y", "4e", 0, 0.25, 0.046], ["Cu", "8h", 0, 0.052, 0.662]]}}, "values": {"volume_Å3_per_atom": 18.46, "density_g_per_cm3": 6.48, "formation_energy_eV_per_atom": -0.288, "band_gap_eV": 0.0, "magnetic_order": "none"}, "measured": ["Measured at an unlisted temperature: a = 4.308 Å, b = 6.891 Å and c = 7.303 Å (Kejriwal and Ryba, Acta Crystallographica 16, 853, 1963; COD 2310298). The relaxed volume is 2.2% larger. In the measured cell, the relaxed fractional coordinates put every atom within 0.05 Å of its measured place."], "notes_on_the_results": {"notes": ["Relaxed YCu₂: space group Imma, 6 atoms in the primitive cell, 18.46 Å³ per atom, 6.48 g/cm³", "Neighbours: Y has 12 Cu at 2.99 to 3.12 Å and 2 Y at 3.49 Å. Cu has 4 Cu (2 at 2.51, 1 at 2.53 and 1 at 2.79 Å) and 6 Y at 2.99 to 3.12 Å.", "Formation energy: −0.288 eV per atom, from hcp Y (space group P6_3/mmc) and fcc Cu (space group Fm-3m).", "Magnetism: no moments. No lower state came from starting with parallel spins.", "Band gap (BEEF-vdW): none, so it is a metal. The density of states at the Fermi level, averaged over about 0.1 eV, is 0.61 per eV per atom."]}, "run_times": {"this_calculation": ["VASP, BEEF-vdW single point, 4 runs (6 atoms): from 28 s (45 k-points, spin-polarised, light settings) to 2.3 min (500 k-points) on 16 vCPUs, summing to 5.6 min.", "The learned potential PET-OMat, finite-difference Hessian to precondition DFT's relaxation, 2 runs (6 atoms): 7 to 11 s each on 4 vCPUs (AMD EPYC).", "VASP, BEEF-vdW relaxation, 2 runs (6 atoms): 9.7 min (500 k-points, 5 steps) and 11 min (180 k-points, 9 steps) on 16 vCPUs (AMD EPYC).", "VASP, BEEF-vdW single point with band energies (6 atoms, 500 k-points, bands at 182 k-points): 2.4 min on 16 vCPUs (Intel Xeon).", "Together these used 7.5 vCPU-hours."]}}